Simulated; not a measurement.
{"material": "amorphous Al₀.₇Y₀.₃O₁.₅ on Si", "family": "amorphous insulators on silicon, germanium and other cubic channels", "design": {"channel": "Si", "host": "Al", "guest": "Y", "share": 0.3, "nitrogen": 0}, "what": "one cell of amorphous Al₀.₇Y₀.₃O₁.₅", "formula": "Al32Y14O69", "method": "Quenched from the melt with the learned potential PET-MAD, which also gave the vibrations, and relaxed with its cell in r²SCAN (our DFT code). The gap with vibrations is from one snapshot, so its difference from the gap at rest is noisy. A gap is at Γ. It passes over one filled level for every 20 anions, and up to as many empty ones that are spread over fewer than ten atoms. Our DFT code is version 0.2.0, and VASP is version 6.6.1, in our patched build r10. PET-MAD gives forces in two ways, as the gradient of its energy and by a quicker direct prediction, which needn't agree with it. This cell was quenched with the gradient, and the glasses in the method's own check against measurements with the direct forces. The optical permittivity is from r²SCAN in VASP.", "check_against_measurements": {"summary": "This method failed its check, against internal photoemission from one group on 12 channels and photoemission from seven groups on silicon. Between channels, a change in the insulator's conduction edge over the channel's valence edge was 0.68 eV off (root mean square), where 0.5 was allowed and predicting no change gives 0.70. A change of insulator was 0.69 eV off for electrons, against 0.64, and 0.87 for holes, against 0.92. Without silica, both were about twice as far off as predicting no change. Against internal photoemission, the conduction edges of insulators other than silica lay 0.5 eV too low on silicon, on average, and 0.5 eV too high on germanium. Barriers for holes were 0.7 eV too high on average, and Al₂O₃'s and HfO₂'s on silicon 0.9 to 2.3 eV too high. Nine of the alloy channels weren't compared, SiGe among them. The channel's gap, which the barrier for electrons subtracts, is unchecked, as are the density, the permittivity and the bonds.", "properties": {}}, "caveats": ["By our own rule, a cell is partly crystallised if its cations' strongest Bragg peak is over half a perfect crystal's. Glassy ones have 0.15 to 0.4 of it, and some lie between.", "The hybrid's gaps of these glasses can miss those of real films by about 2 eV either way. Silica's is 9.9 eV against a measured 8.9 (Afanas'ev and Stesmans, 2000)."], "quench_ps": 13.8, "partly_crystallised": false, "density_g_cm3": 3.718, "optical_permittivity_zz": 3.104, "gap_ev": {"r2scan": 4.515, "hse06": 5.541, "dielectric_dependent_pbe0": 6.968, "dielectric_dependent_pbe0_with_vibrations": 6.645}, "cations": {"Al": {"anions_around": 4.344, "median_bond_angstrom": 1.777}, "Y": {"anions_around": 6.857, "median_bond_angstrom": 2.331}}, "largest_force_left_ev_angstrom": 0.048, "structure_from_learned_potential": {"lattice_angstrom": [[11.289, 0.0, 0.0], [0.0, 11.289, 0.0], [0.0, 0.0, 11.289]], "sites_fractional": [["O", 0.9924, 0.2675, 0.911], ["Y", 0.6696, 0.686, 0.1543], ["Y", 0.372, 0.7629, 0.0098], ["O", 0.2621, 0.3845, 0.1604], ["O", 0.7671, 0.1886, 0.5129], ["O", 0.9886, 0.2693, 0.1711], ["O", 0.5162, 0.054, 0.5873], ["Al", 0.2291, 0.5358, 0.1193], ["O", 0.7618, 0.8942, 0.9487], ["O", 0.992, 0.0279, 0.2998], ["O", 0.0907, 0.565, 0.4695], ["O", 0.8184, 0.079, 0.1029], ["O", 0.7998, 0.5572, 0.7587], ["O", 0.8464, 0.9286, 0.442], ["O", 0.1227, 0.1815, 0.7164], ["Al", 0.7122, 0.5087, 0.6292], ["Y", 0.4384, 0.9442, 0.7361], ["O", 0.2567, 0.8958, 0.6233], ["O", 0.3692, 0.8543, 0.1778], ["Y", 0.3909, 0.7128, 0.3103], ["Al", 0.8908, 0.0859, 0.4445], ["Al", 0.1153, 0.6859, 0.3755], ["Al", 0.8101, 0.5559, 0.418], ["Y", 0.6446, 0.3669, 0.0648], ["Al", 0.6036, 0.3454, 0.8066], ["O", 0.4598, 0.2865, 0.7736], ["Al", 0.3131, 0.0251, 0.9545], ["Al", 0.5675, 0.9624, 0.4699], ["Al", 0.0712, 0.3308, 0.7782], ["O", 0.8716, 0.0779, 0.795], ["O", 0.1385, 0.6859, 0.7419], ["O", 0.8097, 0.1375, 0.3106], ["O", 0.2308, 0.7771, 0.4107], ["O", 0.0622, 0.9281, 0.7823], ["O", 0.5772, 0.7651, 0.0054], ["Al", 0.6016, 0.701, 0.4813], ["O", 0.5895, 0.9996, 0.116], ["O", 0.3116, 0.2648, 0.598], ["O", 0.6544, 0.5427, 0.4483], ["Y", 0.0425, 0.413, 0.3054], ["O", 0.9083, 0.2979, 0.7101], ["Al", 0.6864, 0.088, 0.1935], ["O", 0.4555, 0.329, 0.0204], ["O", 0.002, 0.7892, 0.5835], ["Al", 0.8556, 0.9336, 0.062], ["O", 0.4627, 0.7483, 0.7822], ["O", 0.6025, 0.0642, 0.3499], ["O", 0.3731, 0.5234, 0.6959], ["Al", 0.563, 0.4591, 0.3478], ["Al", 0.2859, 0.9096, 0.4698], ["Al", 0.857, 0.5264, 0.9033], ["Al", 0.2904, 0.226, 0.7545], ["O", 0.8298, 0.8354, 0.1841], ["O", 0.9765, 0.2642, 0.4421], ["O", 0.8366, 0.4087, 0.0045], ["Al", 0.928, 0.1327, 0.2039], ["O", 0.653, 0.2393, 0.2063], ["Al", 0.7708, 0.9579, 0.8032], ["Al", 0.8376, 0.8231, 0.5617], ["O", 0.5859, 0.4796, 0.8873], ["O", 0.2033, 0.3451, 0.397], ["Y", 0.5093, 0.245, 0.5844], ["Y", 0.9701, 0.66, 0.1405], ["O", 0.2249, 0.3391, 0.8418], ["O", 0.2519, 0.0468, 0.4063], ["Al", 0.3262, 0.3609, 0.3052], ["Al", 0.3536, 0.2596, 0.1086], ["O", 0.6478, 0.3714, 0.6606], ["O", 0.0996, 0.4234, 0.6524], ["O", 0.6149, 0.6308, 0.6509], ["O", 0.007, 0.5112, 0.8503], ["O", 0.5841, 0.32, 0.4182], ["Y", 0.6709, 0.7078, 0.8305], ["O", 0.0581, 0.4816, 0.092], ["Al", 0.92, 0.888, 0.3098], ["O", 0.3081, 0.1163, 0.0767], ["Y", 0.3814, 0.4504, 0.881], ["O", 0.651, 0.8442, 0.527], ["O", 0.3213, 0.0863, 0.8118], ["Y", 0.4063, 0.0273, 0.2491], ["O", 0.0028, 0.7618, 0.3074], ["O", 0.0016, 0.956, 0.0363], ["O", 0.9923, 0.0655, 0.5657], ["Y", 0.1532, 0.1777, 0.5027], ["O", 0.8225, 0.6743, 0.5144], ["Al", 0.9799, 0.3554, 0.0401], ["O", 0.2445, 0.5778, 0.959], ["O", 0.3958, 0.2322, 0.2587], ["Al", 0.8725, 0.2985, 0.5584], ["O", 0.4072, 0.4769, 0.3685], ["Al", 0.5938, 0.9287, 0.976], ["O", 0.1525, 0.5995, 0.246], ["O", 0.4422, 0.942, 0.9427], ["O", 0.8828, 0.5382, 0.2853], ["O", 0.5886, 0.7231, 0.3212], ["O", 0.3674, 0.6141, 0.1404], ["Al", 0.68, 0.209, 0.37], ["Al", 0.0143, 0.0655, 0.719], ["Al", 0.8517, 0.23, 0.8403], ["Al", 0.1164, 0.6187, 0.8807], ["O", 0.0518, 0.7277, 0.9716], ["Al", 0.0806, 0.8786, 0.9348], ["O", 0.6189, 0.4986, 0.2064], ["O", 0.7049, 0.2553, 0.8818], ["Y", 0.9847, 0.5892, 0.6394], ["O", 0.8044, 0.6406, 0.9982], ["O", 0.4333, 0.9044, 0.4116], ["O", 0.8424, 0.4529, 0.5364], ["Y", 0.2524, 0.4665, 0.5553], ["Al", 0.1229, 0.8274, 0.6734], ["O", 0.6173, 0.9686, 0.815], ["O", 0.2304, 0.8933, 0.952], ["Al", 0.4568, 0.6476, 0.6636], ["O", 0.445, 0.6831, 0.5135], ["O", 0.8004, 0.8345, 0.7161]]}, "structure_after_r2scan": {"lattice_angstrom": [[11.419, -0.226, 0.154], [-0.226, 11.198, 0.139], [0.154, 0.139, 11.228]], "sites_fractional": [["O", 0.9871, 0.2705, 0.9127], ["Y", 0.6655, 0.6949, 0.1512], ["Y", 0.3695, 0.7621, 0.006], ["O", 0.263, 0.3841, 0.158], ["O", 0.7655, 0.1835, 0.5158], ["O", 0.9891, 0.273, 0.1724], ["O", 0.5089, 0.0601, 0.5821], ["Al", 0.2254, 0.5361, 0.1188], ["O", 0.7578, 0.8978, 0.9511], ["O", 0.9921, 0.0288, 0.2993], ["O", 0.0889, 0.56, 0.4686], ["O", 0.8226, 0.0788, 0.1037], ["O", 0.8005, 0.5592, 0.7585], ["O", 0.8482, 0.9196, 0.4472], ["O", 0.1216, 0.1769, 0.7184], ["Al", 0.7163, 0.5186, 0.6263], ["Y", 0.4413, 0.9428, 0.7338], ["O", 0.2618, 0.8965, 0.6245], ["O", 0.3646, 0.8552, 0.174], ["Y", 0.3842, 0.7135, 0.3072], ["Al", 0.8905, 0.0839, 0.4478], ["Al", 0.1114, 0.6864, 0.375], ["Al", 0.8148, 0.559, 0.4194], ["Y", 0.6455, 0.3712, 0.0658], ["Al", 0.602, 0.3504, 0.8067], ["O", 0.4588, 0.29, 0.7754], ["Al", 0.316, 0.0255, 0.952], ["Al", 0.5572, 0.9655, 0.4676], ["Al", 0.0771, 0.3215, 0.7794], ["O", 0.872, 0.0781, 0.799], ["O", 0.146, 0.6821, 0.7405], ["O", 0.8113, 0.133, 0.3137], ["O", 0.2274, 0.777, 0.4118], ["O", 0.062, 0.9229, 0.7819], ["O", 0.571, 0.766, 0.0025], ["Al", 0.5898, 0.7024, 0.4781], ["O", 0.5905, 0.002, 0.1129], ["O", 0.3139, 0.2695, 0.5972], ["O", 0.6582, 0.5517, 0.4441], ["Y", 0.0428, 0.4116, 0.3106], ["O", 0.9116, 0.2982, 0.7077], ["Al", 0.688, 0.0875, 0.1928], ["O", 0.4596, 0.3295, 0.0195], ["O", 0.0134, 0.7834, 0.5847], ["Al", 0.8548, 0.9345, 0.0601], ["O", 0.4582, 0.7437, 0.7856], ["O", 0.6015, 0.0651, 0.3455], ["O", 0.3708, 0.5162, 0.7009], ["Al", 0.5682, 0.4623, 0.3471], ["Al", 0.2823, 0.9113, 0.469], ["Al", 0.8554, 0.5318, 0.9041], ["Al", 0.2961, 0.2281, 0.755], ["O", 0.8284, 0.8343, 0.187], ["O", 0.9759, 0.2598, 0.4454], ["O", 0.8383, 0.4147, 0.0124], ["Al", 0.9282, 0.1333, 0.2055], ["O", 0.6651, 0.2411, 0.2046], ["Al", 0.7695, 0.9559, 0.8011], ["Al", 0.8616, 0.8166, 0.5697], ["O", 0.5865, 0.4889, 0.8829], ["O", 0.2037, 0.347, 0.3968], ["Y", 0.5094, 0.252, 0.5832], ["Y", 0.9675, 0.6581, 0.1418], ["O", 0.226, 0.3314, 0.848], ["O", 0.2482, 0.049, 0.4066], ["Al", 0.3273, 0.3608, 0.3029], ["Al", 0.3513, 0.2599, 0.1071], ["O", 0.6479, 0.3774, 0.6587], ["O", 0.1105, 0.4228, 0.6581], ["O", 0.6097, 0.6293, 0.6497], ["O", 0.0028, 0.5153, 0.852], ["O", 0.595, 0.3222, 0.4149], ["Y", 0.6623, 0.6968, 0.8322], ["O", 0.0618, 0.4852, 0.092], ["Al", 0.9196, 0.8863, 0.3104], ["O", 0.3082, 0.1149, 0.0744], ["Y", 0.38, 0.4514, 0.886], ["O", 0.6246, 0.8452, 0.5295], ["O", 0.324, 0.0849, 0.8064], ["Y", 0.4051, 0.0279, 0.2439], ["O", 0.9999, 0.7606, 0.3082], ["O", 0.0008, 0.951, 0.0339], ["O", 0.9891, 0.059, 0.5687], ["Y", 0.1544, 0.1776, 0.5052], ["O", 0.8265, 0.6686, 0.5268], ["Al", 0.9785, 0.3604, 0.0403], ["O", 0.2453, 0.5795, 0.9579], ["O", 0.3952, 0.2338, 0.256], ["Al", 0.869, 0.2964, 0.5591], ["O", 0.4135, 0.4712, 0.3702], ["Al", 0.593, 0.9315, 0.9727], ["O", 0.1526, 0.6035, 0.2455], ["O", 0.4435, 0.9462, 0.9409], ["O", 0.8864, 0.5338, 0.2872], ["O", 0.578, 0.7249, 0.3178], ["O", 0.3662, 0.6123, 0.1395], ["Al", 0.6853, 0.2083, 0.3699], ["Al", 0.0115, 0.06, 0.7218], ["Al", 0.8498, 0.2315, 0.8399], ["Al", 0.1188, 0.6169, 0.882], ["O", 0.0537, 0.7238, 0.9715], ["Al", 0.0826, 0.8766, 0.935], ["O", 0.6212, 0.5035, 0.2028], ["O", 0.7054, 0.2646, 0.8807], ["Y", 0.9912, 0.5765, 0.644], ["O", 0.7989, 0.6439, 0.9967], ["O", 0.4262, 0.9066, 0.4066], ["O", 0.8421, 0.4504, 0.534], ["Y", 0.2609, 0.4729, 0.5508], ["Al", 0.1291, 0.8249, 0.6763], ["O", 0.6194, 0.9704, 0.8106], ["O", 0.231, 0.892, 0.9492], ["Al", 0.454, 0.6445, 0.6666], ["O", 0.4344, 0.6699, 0.514], ["O", 0.8022, 0.8357, 0.7145]]}, "run_times": ["r²SCAN and HSE06 on the channel's crystal in our DFT code (8 atoms): 26 s on 16 vCPUs (Intel Xeon).", "melt and quench of the insulator on the channel with PET-MAD, 10 runs (229 atoms): 695 to 1,360 s each on 16 vCPUs (AMD EPYC, Intel Xeon).", "r²SCAN relaxation of the stack in our DFT code, 10 runs (229 atoms): 89 to 233 s each on 16 vCPUs (AMD EPYC, Intel Xeon).", "melt, quench and vibrations of the glass with PET-MAD, on its energy's gradient, 6 runs (115 atoms): 2,266 to 3,329 s each on 4 vCPUs (AMD EPYC, Intel Xeon).", "r²SCAN relaxation of the glass in our DFT code, 6 runs (115 atoms): 130 to 375 s each on 16 vCPUs (Intel Xeon).", "levels of the glass in our DFT code, once with HSE06 and twice with dielectric-dependent PBE0, 6 runs (115 atoms): 246 to 623 s each on 16 vCPUs (Intel Xeon)."]}